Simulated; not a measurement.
{"property": "hyperfine couplings of a paramagnetic defect, as ESR and ENDOR would see them", "host": "monoclinic HfO₂", "formula": "HfO2", "defect": "Ba on a site of Hf next to W on a site of Hf", "symbol": "Ba_Hf–W_Hf", "charge": 1, "spin_S": "1/2", "method": "Every coupling is calculated by DFT, and not measured, in the plane-wave PAW program VASP 6.6.1 (a patched build), with the tensors as in Szász, Hornos, Marsman and Gali (Phys. Rev. B 88, 075202). Each is under its method's name: the screened hybrid HSE06; DD-PBE0, an unscreened hybrid with a share of 1/ε∞ = 0.22 of exact exchange (with ε∞ from r²SCAN in our DFT code); the meta-GGA r²SCAN; or the GGA PBEsol. With less exact exchange a trapped carrier tends to spread further. The cell has 144 sites, on r²SCAN's lattice from our DFT code, with the Γ point alone, a cutoff of 400 eV and the PAW files Ba_sv, Hf_sv, O and W_sv_GW. The starting structure and the spin came from an earlier search over sites, shapes and spins, in r²SCAN and HSE06 in our DFT code. HSE06 relaxed it at that spin, aiming at forces under 0.05 eV/Å. Each method was then made self-consistent at that one structure and spin, from HSE06's orbitals. The contact term includes VASP's perturbative term for the core's polarisation at O, which VASP finds with a GGA's potential in every method. It leaves out the frozen core's polarisation at Ba, Hf and W. No quadrupole coupling is given for Hf, as the field gradient there depends too much on the PAW file or on spin–orbit coupling. The calculation is scalar-relativistic, with no spin–orbit coupling, and so has no g shift and no orbital term. It has no vibrations either. Nuclear spins, moments and abundances are from EasySpin's table, after Stone (IAEA INDC(NDS)-0658 and 0650).", "lab_check": "For nuclei other than transition-metal guests' own, the method passed its check against 73 measured couplings of 45 centres: HSE06's median error in a coupling's size was 7%, with 65 within 30%. DD-PBE0's was 7%, r²SCAN's 10% and PBEsol's 19%. HSE06's median error in 16 measured quadrupole couplings' sizes was 8%, and 58 of 71 centres had the point group of their source's model. Signs weren't checked, and many of the measured values were read from abstracts or from others' tables. Another 8 measured centres have no finished calculation.", "known_error": "In tests in HSE06 on a few centres, the largest coupling of the atom with the most spin changed by up to 7% in a cell twice as large (5 centres, in SiC, AlN, Si₃N₄ and HfO₂), by up to 3% with a higher cutoff and finer grids (9 centres), and by under 1% when relaxed further (10). In the first two of those tests, weaker couplings changed by up to 11% and 6%. All of those were at the Γ point. For five more centres in smaller cells of InGaZnO₄, In₂O₃ and ZnO, three of them at a mean-value point, the higher cutoff and finer grids changed none by over 4%. In narrower gaps the spin reaches further, and the errors are larger: for Se⁺ in Si, in PBEsol, 512 sites on a mesh changed the nearest Si's coupling by about 20%, and a weaker one by over a factor of two. Each PAW file was tested on a few small radicals or free ions, against all-electron X2C in PySCF in the same functional, with the coupling's operator by our own code. Each isotope below has VASP's error in a for the worst test with s-like spin, and for the worst with pure p or d spin, whose a comes from polarisation alone, where there was such a test. Those errors are percentages of the all-electron HSE06 value, and a positive one lies on the side away from zero. With p or d spin, much of r²SCAN's and PBEsol's difference from HSE06 in a is this error in the core's treatment, so b and the atoms' spins compare the functionals more fairly. The field gradients weren't tested in that way. Quadrupole couplings of B, Zn, Ga, Ge and In may be somewhat off. Searching 61 defects again, with three times the random moves, found a lower state at 7 of their 183 stable charges (4%).", "definitions": "Couplings are for H = S·A·I, with the state's whole spin S, and include the sign of the isotope's magnetic moment. The isotropic part a is the contact term. The axial part b is half of the dipolar principal value of largest size, so an axial tensor has a + 2b along its axis and a − b across it. At g = 2, 28.0 MHz splits a line by 1 mT. Vzz is the electric field gradient's principal value of largest size, and η is |Vxx − Vyy|/|Vzz|. In the methods other than HSE06, b and Vzz are from the principal values whose axes lie nearest to HSE06's. An atom's spin is the net spin, in electrons, of all the space that is nearer to it than to any other atom, so a vacancy's is shared among its neighbours. The parts by angular momentum are those within its PAW sphere, which misses much of a diffuse orbital and can take in some of a neighbour's. Places are in Å from the defect's middle. They and the axes are in the Cartesian frame of the primitive cell below. A small v is a vacancy.", "notes": ["The search met a lower state, at this charge or another, in which the host had rearranged further or another defect had formed. That state wasn't taken as a start.", "No a is given in r²SCAN for W. In the other methods it may be well off too, through the PAW file. "], "structure_in_HSE06": {"in_words": "One Ba lies 0.37 Å from a 7-fold site of Hf, with 8 O at 2.41 to 3.27 Å. One W lies on a 7-fold site of Hf, with 7 O at 1.79 to 2.25 Å. Those two atoms are 4.00 Å apart. Of the host's other atoms, these have drawn together: O–Hf from 3.57 to 2.88 Å.", "atoms_as_element_x_y_z_spin": ["Ba 1.33 -1.48 -0.17 0.02", "W -1.33 1.48 0.17 0.00", "O 0.19 0.59 0.44 0.00", "O -0.26 2.87 -0.47 0.00", "O -1.96 0.13 -1.11 0.00", "O -2.81 2.44 1.05 0.00", "O -0.68 2.01 2.04 0.00", "O -2.41 2.45 -1.45 0.00", "O -2.34 -0.14 1.37 0.00", "O 2.48 -2.93 1.38 0.00", "O -0.89 -2.35 -0.72 0.41", "O 0.74 -0.57 -2.44 0.00", "O 2.87 -2.97 -1.54 0.00", "O 2.73 -0.09 1.51 0.00", "O 3.25 -0.05 -1.36 0.00", "O -2.67 -2.60 -1.68 0.55"]}, "spin_on_all_atoms_by_element": {"HSE06": {"Ba": 0.02, "Hf": -0.03, "O": 1.01, "W": 0.0}, "DD-PBE0": {"Ba": 0.02, "Hf": -0.03, "O": 1.01, "W": 0.0}, "r²SCAN": {"Ba": 0.02, "Hf": -0.03, "O": 1.0, "W": 0.0}, "PBEsol": {"Ba": 0.03, "Hf": -0.01, "O": 0.99, "W": 0.0}}, "isotopes": {"¹³⁷Ba": {"I": "3/2", "γ/2π_MHz/T": 4.763, "Q_barn": 0.245, "natural_abundance_percent": 11.232, "tests_on_radicals": {"with s-like spin": {"all_electron_a_in_HSE06_MHz": 1901, "VASP's_error_percent": {"HSE06": 4, "r²SCAN": -5, "PBEsol": 5}}, "VASP's_error_in_b_in_HSE06_percent": 4}}, "¹⁸³W": {"I": "1/2", "γ/2π_MHz/T": 1.796, "natural_abundance_percent": 14.31, "tests_on_radicals": {"with pure d spin": {"all_electron_a_in_HSE06_MHz": -355, "VASP's_error_percent": {"HSE06": 28, "r²SCAN": 46, "PBEsol": 16}}}}, "¹⁷O": {"I": "5/2", "γ/2π_MHz/T": -5.774, "Q_barn": -0.0256, "natural_abundance_percent": 0.038, "tests_on_radicals": {"with s-like spin": {"all_electron_a_in_HSE06_MHz": -275, "VASP's_error_percent": {"HSE06": 3, "r²SCAN": 15, "PBEsol": 6}}, "with pure p spin": {"all_electron_a_in_HSE06_MHz": -58.8, "VASP's_error_percent": {"HSE06": 5, "r²SCAN": 69, "PBEsol": 19}}, "VASP's_error_in_b_in_HSE06_percent": 2}}, "¹⁷⁷Hf": {"I": "7/2", "γ/2π_MHz/T": 1.728, "Q_barn": 3.37, "natural_abundance_percent": 18.6, "tests_on_radicals": {"with pure d spin": "none", "with s-like spin": {"all_electron_a_in_HSE06_MHz": 511, "VASP's_error_percent": {"HSE06": 10, "r²SCAN": 10, "PBEsol": 12}}, "VASP's_error_in_b_in_HSE06_percent": -7}}}, "about_the_shells": "No symmetry was imposed on the runs. The approximate point group has those of the crystal's operations that keep the nearby atoms within 0.07 Å (0.2 Å in a flexible network, if its bonds match), and the main spins and their couplings within 15%, in HSE06 or on a mesh if one was run. Spins and tensors are averaged over it, since the supercell and its k-point often have less symmetry than the defect. Where they split like nuclei by more than that, the group found is too low. A shell is the nuclei of one element that lie about as far from the defect's middle and whose principal values match within about 5% of the largest, by symmetry or by chance. Its values are their mean, and its place, neighbours and axis are those of one of them. Only the defect's own atoms, those with the most spin and the most strongly coupled are given, and none that lies nearly as close to the defect's image in the next cell. The values are for one frozen structure, whose spin can be gathered on fewer atoms than ESR finds. A real centre that hops or tunnels between like distortions shows their average, and one on another of the host's sites may differ.", "approximate_point_group": "C1", "shells": [{"nucleus": "¹³⁷Ba", "count": 1, "role": "the defect's own", "place_Å": "1.33 -1.48 -0.17", "from_the_nearest_atom_with_the_most_spin_Å": 4.43, "neighbours": "8 O at 2.41 to 3.27 Å", "spin_on_each_atom": {"HSE06": 0.021, "DD-PBE0": 0.022, "r²SCAN": 0.023, "PBEsol": 0.026}, "spin_in_its_sphere_in_HSE06": {"s": 0.002, "p": 0.014, "d": 0.008}, "isotropic_a_MHz": {"HSE06": 80.1, "DD-PBE0": 80.2, "r²SCAN": 86.8, "PBEsol": 72.7}, "axial_b_MHz": {"HSE06": 26.2, "DD-PBE0": 26.6, "r²SCAN": 28.6, "PBEsol": 32.0}, "principal_values_in_HSE06_MHz": [132, 54.1, 53.7], "axis_of_b_in_HSE06": "0.88 0.41 0.24", "quadrupole_coupling_eQVzz/h_MHz": {"HSE06": -115, "DD-PBE0": -115, "r²SCAN": -117, "PBEsol": -111}, "η_in_HSE06": 0.52}, {"nucleus": "¹⁸³W", "count": 1, "role": "the defect's own", "place_Å": "-1.33 1.48 0.17", "from_the_nearest_atom_with_the_most_spin_Å": 4.68, "neighbours": "7 O at 1.79 to 2.25 Å", "spin_on_each_atom": {"HSE06": 0.0, "DD-PBE0": 0.0, "r²SCAN": 0.0, "PBEsol": 0.0}, "isotropic_a_MHz": {"HSE06": -0.2, "DD-PBE0": -0.2, "PBEsol": -0.23}, "axial_b_MHz": {"HSE06": 0.03, "DD-PBE0": 0.04, "r²SCAN": 0.04, "PBEsol": 0.03}, "principal_values_in_HSE06_MHz": [-0.26, -0.22, -0.13]}, {"nucleus": "¹⁷O", "count": 1, "role": "the one with the most spin in HSE06", "place_Å": "-2.67 -2.60 -1.68", "neighbours": "1 O at 2.03 Å and 4 Hf at 2.15 to 2.79 Å", "spin_on_each_atom": {"HSE06": 0.545, "DD-PBE0": 0.54, "r²SCAN": 0.523, "PBEsol": 0.487}, "spin_in_its_sphere_in_HSE06": {"s": 0.013, "p": 0.473}, "isotropic_a_MHz": {"HSE06": -80.2, "DD-PBE0": -76.6, "r²SCAN": -107, "PBEsol": -58.0}, "core's_part_of_a_in_HSE06_MHz": 77.7, "axial_b_MHz": {"HSE06": -90.0, "DD-PBE0": -89.2, "r²SCAN": -86.6, "PBEsol": -78.1}, "principal_values_in_HSE06_MHz": [-260, 10.6, 8.95], "axis_of_b_in_HSE06": "0.85 -0.10 0.52", "quadrupole_coupling_eQVzz/h_MHz": {"HSE06": -7.56, "DD-PBE0": -7.47, "r²SCAN": -7.01, "PBEsol": -6.17}, "η_in_HSE06": 0.11}, {"nucleus": "¹⁷O", "count": 1, "place_Å": "-0.89 -2.35 -0.72", "from_the_nearest_atom_with_the_most_spin_Å": 2.03, "neighbours": "3 Hf at 2.01 to 2.88 Å, 1 O at 2.03 Å and 1 Ba at 2.45 Å", "spin_on_each_atom": {"HSE06": 0.413, "DD-PBE0": 0.412, "r²SCAN": 0.405, "PBEsol": 0.389}, "spin_in_its_sphere_in_HSE06": {"s": 0.011, "p": 0.364}, "isotropic_a_MHz": {"HSE06": -66.9, "DD-PBE0": -63.6, "r²SCAN": -84.2, "PBEsol": -46.9}, "core's_part_of_a_in_HSE06_MHz": 60.4, "axial_b_MHz": {"HSE06": -70.3, "DD-PBE0": -70.0, "r²SCAN": -68.8, "PBEsol": -63.4}, "principal_values_in_HSE06_MHz": [-207, 4.23, 2.61], "axis_of_b_in_HSE06": "0.90 0.19 0.39", "quadrupole_coupling_eQVzz/h_MHz": {"HSE06": -5.84, "DD-PBE0": -5.81, "r²SCAN": -5.51, "PBEsol": -5.18}, "η_in_HSE06": 0.37}, {"nucleus": "¹⁷⁷Hf", "count": 1, "place_Å": "-0.87 -1.68 -2.66", "from_the_nearest_atom_with_the_most_spin_Å": 2.25, "neighbours": "7 O at 1.97 to 2.62 Å", "spin_on_each_atom": {"HSE06": -0.014, "DD-PBE0": -0.013, "r²SCAN": -0.013, "PBEsol": -0.01}, "spin_in_its_sphere_in_HSE06": {"s": -0.001, "p": -0.001, "d": -0.013}, "isotropic_a_MHz": {"HSE06": -23.4, "DD-PBE0": -22.6, "r²SCAN": -21.7, "PBEsol": -17.7}, "axial_b_MHz": {"HSE06": 0.53, "DD-PBE0": 0.51, "r²SCAN": 0.48, "PBEsol": 0.34}, "principal_values_in_HSE06_MHz": [-24.4, -23.4, -22.3]}, {"nucleus": "¹⁷O", "count": 1, "place_Å": "-4.80 -3.16 -3.16", "from_the_nearest_atom_with_the_most_spin_Å": 2.65, "neighbours": "3 Hf at 2.05 to 2.12 Å", "spin_on_each_atom": {"HSE06": 0.023, "DD-PBE0": 0.024, "r²SCAN": 0.029, "PBEsol": 0.035}, "spin_in_its_sphere_in_HSE06": {"s": 0.001, "p": 0.02}, "isotropic_a_MHz": {"HSE06": -6.52, "DD-PBE0": -6.37, "r²SCAN": -8.17, "PBEsol": -5.23}, "core's_part_of_a_in_HSE06_MHz": 3.31, "axial_b_MHz": {"HSE06": -4.21, "DD-PBE0": -4.31, "r²SCAN": -5.07, "PBEsol": -5.69}, "principal_values_in_HSE06_MHz": [-14.9, -2.38, -2.24], "axis_of_b_in_HSE06": "0.74 0.43 0.51", "quadrupole_coupling_eQVzz/h_MHz": {"HSE06": -0.72, "DD-PBE0": -0.69, "r²SCAN": -0.55, "PBEsol": -0.49}, "η_in_HSE06": 0.6}, {"nucleus": "¹⁷⁷Hf", "count": 1, "place_Å": "-1.33 -4.00 0.34", "from_the_nearest_atom_with_the_most_spin_Å": 2.79, "neighbours": "7 O at 2.00 to 2.79 Å", "spin_on_each_atom": {"HSE06": -0.01, "DD-PBE0": -0.009, "r²SCAN": -0.008, "PBEsol": -0.005}, "spin_in_its_sphere_in_HSE06": {"p": -0.001, "d": -0.008}, "isotropic_a_MHz": {"HSE06": -14.4, "DD-PBE0": -13.9, "r²SCAN": -13.7, "PBEsol": -11.4}, "axial_b_MHz": {"HSE06": 0.33, "DD-PBE0": 0.31, "r²SCAN": 0.29, "PBEsol": 0.05}, "principal_values_in_HSE06_MHz": [-14.9, -14.6, -13.7], "axis_of_b_in_HSE06": "-0.43 0.72 0.54"}, {"nucleus": "¹⁷⁷Hf", "count": 1, "place_Å": "-3.49 -1.21 -0.23", "from_the_nearest_atom_with_the_most_spin_Å": 2.17, "neighbours": "8 O at 2.02 to 2.88 Å", "spin_on_each_atom": {"HSE06": -0.007, "DD-PBE0": -0.007, "r²SCAN": -0.007, "PBEsol": -0.006}, "spin_in_its_sphere_in_HSE06": {"p": -0.001, "d": -0.006}, "isotropic_a_MHz": {"HSE06": -9.98, "DD-PBE0": -9.69, "r²SCAN": -10.0, "PBEsol": -8.68}, "axial_b_MHz": {"HSE06": -0.58, "DD-PBE0": -0.56, "r²SCAN": -0.6, "PBEsol": -0.45}, "principal_values_in_HSE06_MHz": [-11.1, -9.59, -9.23], "axis_of_b_in_HSE06": "-0.49 0.68 0.54"}], "agreement_between_methods": {"about": "Each is against HSE06. The overlap is 1 − Σ|s − s′|/Σ(|s| + |s′|) over all atoms, and is 1 where their spins are the same. The counts and the mean are over the shells above that have a principal value of 5 MHz or more in HSE06, and the mean is of the changes' sizes, in the principal value whose axis lies nearest to that of HSE06's largest. DD-PBE0 has nearly HSE06's share of exact exchange in this host, so their agreement is little test.", "DD-PBE0": {"overlap_of_the_atoms'_spins": 0.99, "shells_with_the_same_sign_of_a": "7 of 7", "same_strongest_shell": true, "mean_change_in_the_largest_principal_value_percent": 2}, "r²SCAN": {"overlap_of_the_atoms'_spins": 0.97, "shells_with_the_same_sign_of_a": "7 of 7", "same_strongest_shell": true, "mean_change_in_the_largest_principal_value_percent": 8}, "PBEsol": {"overlap_of_the_atoms'_spins": 0.92, "shells_with_the_same_sign_of_a": "7 of 7", "same_strongest_shell": true, "mean_change_in_the_largest_principal_value_percent": 15}}, "host_crystal": {"space_group": "P2_1/c", "primitive_cell_Å": ["5.1136 0.0000 -0.0068", "0.0000 5.1816 0.0000", "-0.8647 0.0000 5.2237"], "supercell_matrix": [[-1, 2, -1], [1, 2, 1], [2, -1, -1]], "nearest_image_Å": 12.4}, "run_times": ["a rough start in PBEsol or PBEsol+U, an HSE06 relaxation, and the couplings in HSE06 and then in the three other methods, in VASP (144 atoms): 14,385 s on 16 vCPUs (AMD EPYC)."]}